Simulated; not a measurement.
{"series": "Hf(N(CH3)2)4* → Hf(N(CH3)2)3* + N(CH3)2*, on the clean faces of conductors", "what_changes": "the face", "about": "These values are gathered from the members' own records, and the series may have further members that aren't given here. A pair of members is compared in the methods that have both. The methods disagree on it if two put it in opposite orders, each by more than any stated margin, and it's otherwise too close to tell if one is within that margin. Signs are counted likewise. A percentage is null where the mean size is within the margin. Agreement between methods doesn't show that they're right.", "quantities": [{"quantity": "the reaction's energy, in eV", "methods_and_checks": ["Plane-wave PAW DFT. rev-vdW-DF2 made the structures and vibrations, from starts that learned potentials proposed, and r²SCAN+rVV10, optB88-vdW and RPBE are single points on those structures. optB88-vdW is close kin to rev-vdW-DF2, so their agreement shows little, and RPBE has no dispersion, so it binds large fragments too weakly. A star marks what is adsorbed. Each fragment is alone in its cell on a clean face, where a film that grows is crowded and rough. Energies are electronic, with no zero-point energy unless they say so. Against 9 binding energies of H, O and small molecules on Ru, Rh and Ir, derived from measurements, the mean absolute error was 0.33 eV (29% of the mean size) in rev-vdW-DF2, 0.49 (43%) in r²SCAN+rVV10, 0.33 (29%) in optB88-vdW and 0.29 (25%) in RPBE. In rev-vdW-DF2, all of them were too strong. RPBE's error is mostly that of NH₃ and two alkanes, which it binds too weakly or not at all. In rev-vdW-DF2, 7 differences between them of over 0.2 eV (0.61 on average) were 25% off, and 100% had the right sign. So rev-vdW-DF2 missed our pass mark (0.2 eV and 25%, with differences under 50% off and 85% right in sign). Trends between faces are barely tested. No measured case had a halogen, a precursor or a large ligand, or was on Mo or a compound. In all 26 whole reactions that were checked against tabulated enthalpies (of metal halides, carbonyls and RuO₄), all four methods put the way from the gaseous precursor to the film too far uphill, by a mean 1.6 to 1.9 eV a molecule (47% to 57% of the mean size). Their spread doesn't show this error, and how it's shared among the steps is unknown."], "members": [{"member": "HfN(100)", "rev-vdW-DF2": -0.15, "r²SCAN+rVV10": -0.3, "optB88-vdW": -0.2, "RPBE": -0.7}, {"member": "HfSi(210)", "rev-vdW-DF2": -0.46, "r²SCAN+rVV10": -0.4, "optB88-vdW": -0.47, "RPBE": -1.03}], "agreement": {"margin": 0.05, "all methods but RPBE": {"on_each_member's_sign": {"agree": 2, "disagree": 0}, "on_each_pair's_order": {"agree": 1, "disagree": 0}}, "all methods": {"on_each_member's_sign": {"agree": 2, "disagree": 0}, "on_each_pair's_order": {"agree": 1, "disagree": 0}}, "r²SCAN+rVV10 against rev-vdW-DF2": {"on_each_member's_sign": {"agree": 2, "disagree": 0}, "on_each_pair's_order": {"agree": 1, "disagree": 0}, "mean_difference": -0.045, "mean_absolute_difference_as_percent_of_the_mean_size": 34.4, "mean_absolute_difference_in_changes_between_members_as_percent_of_their_mean_size": 67.7}, "optB88-vdW against rev-vdW-DF2": {"on_each_member's_sign": {"agree": 2, "disagree": 0}, "on_each_pair's_order": {"agree": 1, "disagree": 0}, "mean_difference": -0.03, "mean_absolute_difference_as_percent_of_the_mean_size": 9.8, "mean_absolute_difference_in_changes_between_members_as_percent_of_their_mean_size": 12.9}, "RPBE against rev-vdW-DF2": {"on_each_member's_sign": {"agree": 2, "disagree": 0}, "on_each_pair's_order": {"agree": 1, "disagree": 0}, "mean_difference": -0.56, "mean_absolute_difference_as_percent_of_the_mean_size": 183.6, "mean_absolute_difference_in_changes_between_members_as_percent_of_their_mean_size": 6.5}}}, {"quantity": "the barrier, as the rise from the reactants to the highest of them, the top and the products, in eV", "methods_and_checks": ["Plane-wave PAW DFT. rev-vdW-DF2 made the structures and vibrations, from starts that learned potentials proposed, and r²SCAN+rVV10, optB88-vdW and RPBE are single points on those structures. optB88-vdW is close kin to rev-vdW-DF2, so their agreement shows little, and RPBE has no dispersion, so it binds large fragments too weakly. A star marks what is adsorbed. Each fragment is alone in its cell on a clean face, where a film that grows is crowded and rough. Energies are electronic, with no zero-point energy unless they say so. Against 15 barriers of small molecules on Ru, Rh, Ir and NiAl, derived from measurements (three are those of functionals that match molecular beams, one of them RPBE), the mean absolute error was 0.41 eV (46% of the mean size) in rev-vdW-DF2, 0.50 (55%) in r²SCAN+rVV10, 0.35 (39%) in optB88-vdW and 0.16 (18%) in RPBE. On average rev-vdW-DF2 put the 7 from the gas 0.56 eV (77%) too low, the 5 splittings on the surface 0.29 eV (31%) too low and the 3 recombinations 0.28 eV (22%) too high. In rev-vdW-DF2, 29 differences between them of over 0.2 eV (0.87 on average) were 58% off, and 86% had the right sign. So rev-vdW-DF2 missed our pass mark (0.2 eV and 25%, with differences under 50% off and 85% right in sign). RPBE met it. Trends between faces are barely tested. No measured case had a halogen, a precursor or a large ligand, or was on Mo or a silicide. In all 26 whole reactions that were checked against tabulated enthalpies (of metal halides, carbonyls and RuO₄), all four methods put the way from the gaseous precursor to the film too far uphill, by a mean 1.6 to 1.9 eV a molecule (47% to 57% of the mean size). Their spread doesn't show this error, and how it's shared among the steps is unknown."], "members": [{"member": "HfN(100)", "rev-vdW-DF2": 0.64, "r²SCAN+rVV10": 0.58, "optB88-vdW": 0.63, "RPBE": 0.6}, {"member": "HfSi(210)", "r²SCAN+rVV10": 0.48, "RPBE": 0.25}]}]}